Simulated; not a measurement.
{"material": "amorphous TaYO₄ on SiGe₃", "family": "amorphous insulators on silicon, germanium and other cubic channels", "design": {"channel": "SiGe3", "host": "Ta", "guest": "Y", "share": 0.5, "nitrogen": 0}, "what": "one cell of amorphous TaYO₄", "formula": "Ta16Y16O64", "method": "Quenched from the melt with the learned potential PET-MAD, which also gave the vibrations, and relaxed with its cell in r²SCAN (our DFT code). The gap with vibrations is from one snapshot, so its difference from the gap at rest is noisy. A gap is at Γ. It passes over one filled level for every 20 anions, and up to as many empty ones that are spread over fewer than ten atoms. The optical permittivity is from r²SCAN in VASP.", "check_against_measurements": {"summary": "This method failed its check, against internal photoemission from one group on 12 channels and photoemission from seven groups on silicon. Between channels, a change in the insulator's conduction edge over the channel's valence edge was 0.68 eV off (root mean square), where 0.5 was allowed and predicting no change gives 0.70. A change of insulator was 0.69 eV off for electrons, against 0.64, and 0.87 for holes, against 0.92. Without silica, both were about twice as far off as predicting no change. Against internal photoemission, the conduction edges of insulators other than silica lay 0.5 eV too low on silicon, on average, and 0.5 eV too high on germanium. Barriers for holes were 0.7 eV too high on average, and Al₂O₃'s and HfO₂'s on silicon 0.9 to 2.3 eV too high. Nine of the alloy channels weren't compared, SiGe among them. The channel's gap, which the barrier for electrons subtracts, is unchecked, as are the density, the permittivity and the bonds.", "properties": {}}, "caveats": ["By our own rule, a cell is partly crystallised if its cations' strongest Bragg peak is over half a perfect crystal's. Glassy ones have 0.15 to 0.4 of it, and some lie between.", "The hybrid's gaps of these glasses can miss those of real films by about 2 eV either way. Silica's is 9.9 eV against a measured 8.9 (Afanas'ev and Stesmans, 2000)."], "quench_ps": 14.1, "partly_crystallised": false, "density_g_cm3": 6.734, "optical_permittivity_zz": 4.114, "gap_ev": {"r2scan": 4.169, "hse06": 5.121, "dielectric_dependent_pbe0": 5.827, "dielectric_dependent_pbe0_with_vibrations": 5.841}, "cations": {"Ta": {"anions_around": 6.062, "median_bond_angstrom": 1.99}, "Y": {"anions_around": 7.5, "median_bond_angstrom": 2.323}}, "largest_force_left_ev_angstrom": 0.025, "structure_from_learned_potential": {"lattice_angstrom": [[11.042, 0.0, 0.0], [0.0, 11.042, 0.0], [0.0, 0.0, 11.042]], "sites_fractional": [["Y", 0.2409, 0.2411, 0.7705], ["Ta", 0.2692, 0.0311, 0.3205], ["O", 0.6231, 0.5246, 0.8533], ["Ta", 0.0508, 0.3384, 0.5425], ["O", 0.7498, 0.6504, 0.6425], ["O", 0.1095, 0.4649, 0.6275], ["O", 0.4135, 0.3208, 0.2765], ["Ta", 0.7671, 0.1652, 0.5938], ["O", 0.173, 0.4207, 0.8618], ["Y", 0.9589, 0.521, 0.2866], ["O", 0.9365, 0.9294, 0.1545], ["O", 0.04, 0.2244, 0.7304], ["Ta", 0.7712, 0.256, 0.2808], ["O", 0.552, 0.5209, 0.626], ["O", 0.4627, 0.7472, 0.6026], ["O", 0.4293, 0.0795, 0.1981], ["O", 0.8734, 0.3168, 0.5616], ["O", 0.9073, 0.3176, 0.9227], ["O", 0.4282, 0.2641, 0.701], ["O", 0.9714, 0.5359, 0.8542], ["Ta", 0.5977, 0.5703, 0.03], ["O", 0.6286, 0.0621, 0.6172], ["Y", 0.5244, 0.1098, 0.7997], ["O", 0.7961, 0.4166, 0.3322], ["Y", 0.8117, 0.6621, 0.8376], ["O", 0.9738, 0.7184, 0.7089], ["Y", 0.8951, 0.9261, 0.3592], ["O", 0.3523, 0.131, 0.9267], ["O", 0.9816, 0.5498, 0.092], ["O", 0.1761, 0.368, 0.0689], ["Ta", 0.0039, 0.7637, 0.1253], ["Y", 0.0956, 0.0259, 0.5866], ["Y", 0.7298, 0.468, 0.5247], ["Y", 0.4768, 0.261, 0.48], ["O", 0.9179, 0.7636, 0.9791], ["O", 0.6034, 0.0349, 0.9676], ["O", 0.7351, 0.846, 0.8142], ["Y", 0.1394, 0.6126, 0.7649], ["O", 0.3646, 0.5084, 0.7401], ["O", 0.2502, 0.0283, 0.7239], ["O", 0.1934, 0.6236, 0.9702], ["Ta", 0.5299, 0.4083, 0.7631], ["Ta", 0.2964, 0.4892, 0.991], ["Y", 0.2219, 0.9671, 0.9194], ["O", 0.8963, 0.2962, 0.1512], ["O", 0.7184, 0.4381, 0.0457], ["O", 0.689, 0.7033, 0.0133], ["Ta", 0.8946, 0.7196, 0.5604], ["O", 0.5538, 0.5595, 0.1967], ["O", 0.0055, 0.9816, 0.7788], ["O", 0.6452, 0.3224, 0.6493], ["O", 0.7788, 0.8379, 0.5], ["O", 0.3588, 0.4287, 0.4912], ["Y", 0.2973, 0.7316, 0.1247], ["Y", 0.3427, 0.2374, 0.1042], ["O", 0.8696, 0.1189, 0.3], ["O", 0.4183, 0.3779, 0.9336], ["O", 0.5719, 0.4441, 0.4053], ["O", 0.3913, 0.8785, 0.0244], ["O", 0.4701, 0.9275, 0.7453], ["O", 0.1035, 0.012, 0.3683], ["Ta", 0.3906, 0.574, 0.578], ["Y", 0.0081, 0.123, 0.1476], ["Y", 0.6377, 0.8488, 0.6484], ["Y", 0.2016, 0.7513, 0.4123], ["O", 0.8896, 0.0638, 0.5387], ["O", 0.6652, 0.2222, 0.1488], ["O", 0.6811, 0.2151, 0.4289], ["O", 0.257, 0.9086, 0.5238], ["O", 0.8455, 0.1067, 0.9928], ["O", 0.6267, 0.2786, 0.8831], ["O", 0.1299, 0.682, 0.2376], ["O", 0.2047, 0.1287, 0.1906], ["O", 0.3229, 0.5168, 0.1631], ["O", 0.02, 0.82, 0.4847], ["Ta", 0.439, 0.4873, 0.3077], ["Ta", 0.9575, 0.1264, 0.8417], ["Ta", 0.5107, 0.9743, 0.0946], ["O", 0.9097, 0.5742, 0.4776], ["O", 0.3649, 0.1091, 0.4314], ["O", 0.1458, 0.8534, 0.069], ["O", 0.8002, 0.1515, 0.7611], ["O", 0.0921, 0.1278, 0.9581], ["O", 0.6386, 0.8979, 0.1649], ["O", 0.0624, 0.3843, 0.3829], ["Ta", 0.75, 0.2759, 0.0016], ["Ta", 0.333, 0.8569, 0.6704], ["O", 0.2419, 0.7992, 0.8], ["Ta", 0.0262, 0.4335, 0.9759], ["O", 0.1684, 0.2148, 0.5532], ["Y", 0.7726, 0.9079, 0.0034], ["O", 0.4334, 0.6156, 0.9907], ["O", 0.3704, 0.63, 0.3914], ["O", 0.9017, 0.7293, 0.2617], ["O", 0.2457, 0.6774, 0.599], ["O", 0.3111, 0.8689, 0.2814]]}, "structure_after_r2scan": {"lattice_angstrom": [[11.042, 0.41, -0.282], [0.41, 10.496, -0.316], [-0.282, -0.316, 11.397]], "sites_fractional": [["Y", 0.2974, 0.244, 0.8267], ["Ta", 0.2702, 0.0427, 0.3351], ["O", 0.6253, 0.526, 0.8661], ["Ta", 0.0028, 0.3803, 0.492], ["O", 0.7668, 0.6301, 0.6351], ["O", 0.0378, 0.5327, 0.5813], ["O", 0.5091, 0.3245, 0.2488], ["Ta", 0.7772, 0.1521, 0.5775], ["O", 0.2039, 0.4614, 0.8354], ["Y", 0.873, 0.5017, 0.2339], ["O", 0.9465, 0.9272, 0.1701], ["O", 0.0774, 0.2571, 0.8278], ["Ta", 0.6952, 0.2418, 0.2751], ["O", 0.5527, 0.5521, 0.6649], ["O", 0.426, 0.7526, 0.5798], ["O", 0.4162, 0.0853, 0.2377], ["O", 0.8577, 0.3111, 0.5347], ["O", 0.8998, 0.321, 0.9473], ["O", 0.4752, 0.2083, 0.7386], ["O", 0.9777, 0.5384, 0.8293], ["Ta", 0.6003, 0.599, 0.0201], ["O", 0.6448, 0.0492, 0.5908], ["Y", 0.6341, 0.0614, 0.7968], ["O", 0.6971, 0.4237, 0.3174], ["Y", 0.8187, 0.6887, 0.8236], ["O", 0.9664, 0.7457, 0.6943], ["Y", 0.873, 0.8997, 0.3494], ["O", 0.3555, 0.1268, 0.9974], ["O", 0.9893, 0.5173, 0.0757], ["O", 0.2038, 0.3583, 0.0178], ["Ta", 0.0268, 0.749, 0.1177], ["Y", 0.0961, 0.0581, 0.5934], ["Y", 0.6975, 0.4674, 0.5234], ["Y", 0.4832, 0.2167, 0.5426], ["O", 0.9314, 0.7754, 0.9731], ["O", 0.594, 0.9942, 0.9648], ["O", 0.7241, 0.8624, 0.7726], ["Y", 0.1349, 0.631, 0.7381], ["O", 0.3926, 0.409, 0.6552], ["O", 0.2646, 0.0506, 0.7425], ["O", 0.177, 0.6366, 0.0048], ["Ta", 0.5404, 0.3955, 0.7646], ["Ta", 0.3046, 0.5082, 0.9831], ["Y", 0.2209, 0.9629, 0.9543], ["O", 0.8401, 0.2859, 0.1751], ["O", 0.7079, 0.4564, 0.0727], ["O", 0.696, 0.7269, 0.9977], ["Ta", 0.9035, 0.6871, 0.5439], ["O", 0.5493, 0.6183, 0.1891], ["O", 0.0445, 0.0014, 0.7853], ["O", 0.6514, 0.3152, 0.6491], ["O", 0.7755, 0.8059, 0.4818], ["O", 0.4856, 0.4057, 0.4592], ["Y", 0.3187, 0.7307, 0.1632], ["Y", 0.3325, 0.2672, 0.1525], ["O", 0.8191, 0.1054, 0.2995], ["O", 0.4267, 0.3944, 0.8997], ["O", 0.57, 0.6105, 0.4401], ["O", 0.3957, 0.8796, 0.0628], ["O", 0.4918, 0.9336, 0.72], ["O", 0.1033, 0.0241, 0.371], ["Ta", 0.4165, 0.5602, 0.5505], ["Y", 0.0018, 0.1339, 0.2107], ["Y", 0.6246, 0.8051, 0.605], ["Y", 0.2025, 0.7373, 0.4229], ["O", 0.9014, 0.0394, 0.5236], ["O", 0.6397, 0.1864, 0.1148], ["O", 0.6556, 0.2102, 0.4339], ["O", 0.2152, 0.8913, 0.5626], ["O", 0.8184, 0.0986, 0.963], ["O", 0.6454, 0.2802, 0.8816], ["O", 0.1423, 0.6848, 0.2396], ["O", 0.1951, 0.1725, 0.2327], ["O", 0.3553, 0.4885, 0.1485], ["O", 0.0079, 0.7725, 0.4498], ["Ta", 0.5026, 0.5037, 0.3027], ["Ta", 0.9691, 0.1333, 0.871], ["Ta", 0.5032, 0.0033, 0.1001], ["O", 0.8678, 0.5392, 0.434], ["O", 0.331, 0.1084, 0.4766], ["O", 0.1596, 0.863, 0.0957], ["O", 0.8303, 0.1485, 0.7376], ["O", 0.0597, 0.0996, 0.0135], ["O", 0.637, 0.9295, 0.1839], ["O", 0.0144, 0.3583, 0.33], ["Ta", 0.7479, 0.2751, 0.015], ["Ta", 0.3354, 0.882, 0.6895], ["O", 0.2662, 0.7966, 0.8064], ["Ta", 0.0429, 0.4259, 0.9372], ["O", 0.1101, 0.2586, 0.5567], ["Y", 0.7767, 0.9127, 0.0463], ["O", 0.4263, 0.6344, 0.9858], ["O", 0.3551, 0.5877, 0.3678], ["O", 0.8907, 0.7134, 0.216], ["O", 0.2509, 0.611, 0.5799], ["O", 0.3155, 0.865, 0.3204]]}, "run_times": ["r²SCAN and HSE06 on the channel's crystal in our DFT code (8 atoms): 227 s on 16 vCPUs (AMD EPYC).", "melt, quench and vibrations of the glass with PET-MAD, 6 runs (96 atoms): 1,339 to 1,531 s each on 4 vCPUs (AMD EPYC).", "r²SCAN relaxation of the glass in our DFT code, 6 runs (96 atoms): 94 to 526 s each on 16 vCPUs (AMD EPYC, Intel Xeon).", "levels of the glass in our DFT code, once with HSE06 and twice with dielectric-dependent PBE0, 6 runs (96 atoms): 187 to 313 s each on 16 vCPUs (AMD EPYC, Intel Xeon).", "melt and quench of the insulator on the channel with PET-MAD, 10 runs (218 atoms): 567 to 1,190 s each on 16 vCPUs (AMD EPYC, Intel Xeon).", "r²SCAN relaxation of the stack in our DFT code, 10 runs (218 atoms): 176 to 530 s each on 16 vCPUs (AMD EPYC, Intel Xeon)."]}